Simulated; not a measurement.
{"step": "CH2CCH2* → CH2CCH* + H*", "face": "Ru(10-11)", "about": "Part of a network of reactions for the thermal atomic layer deposition of Ru on itself. The slab was cut from the crystal at rev-vdW-DF2's lattice (a = 2.711, c = 4.276 Å), and is 6.5 Å thick, with its lowest 50% of atoms held. In rev-vdW-DF2 its surface energy is 10% above that of the lowest face that was tried, (0001). In rev-vdW-DF2's tests of this slab with Cl, CO and an adatom, a finer k-mesh than the energies' moved an energy of adsorption by up to 0.02 eV (1.0%), a wider cell (where the site was the same) by 0.008 eV (0.4%), and more held layers by 0.09 eV (4.8%), where the percentages are of those energies' mean size.", "method": "Plane-wave PAW DFT in our DFT code. rev-vdW-DF2 made the structures and vibrations, from starts that learned potentials proposed, and r²SCAN+rVV10, optB88-vdW and RPBE are single points on those structures. optB88-vdW is close kin to rev-vdW-DF2, so their agreement shows little, and RPBE has no dispersion, so it binds large fragments too weakly. A star marks what is adsorbed. Each fragment is alone in its cell on a clean face, where a film that grows is crowded and rough. Energies are electronic, with no zero-point energy unless they say so. The slab is Ru56, with its lowest 28 atoms held, in a cell of 0.93 nm² by 22.5 Å, with a dipole correction. Its k-mesh is 2×2 shifted for structures and 3×3 for energies, which are extrapolated from a Gaussian smearing of 0.2 eV. Each energy had a search for lower electronic states. rev-vdW-DF2's also tested for a magnet, and the other methods have spin only where it found one. Wavenumbers are with the slab held still, so by the reduced mass the stretch of a bond to one of its atoms is too low, by up to about half where that atom is much the lighter. Reactants and products are each at their lowest found, and apart, from runs that aren't among those timed here. Free molecules and solids were relaxed in rev-vdW-DF2 too, in cells and meshes of their own, and each method has one cutoff for them and the slab. Atoms count as bonded within 1.22 times the sum of their covalent radii plus 0.1 Å, and hollows of different stacking aren't told apart.", "search": "The learned potential PET-MAD began 18 scans and 40 guesses with the bonds half made, and refined the lowest, which it also tried at 24 other places. Another learned potential climbed from 32 copies of the lowest tops. DFT tried 3 of the lowest paths, and a lower one may exist. Moves between sites and conformers are taken to be faster than the step. One calculator jumped between all these structures, which is the likely cause of any warning on its trajectory's energy.", "known_errors": ["Against 15 barriers of small molecules on Ru, Rh, Ir and NiAl, derived from measurements (three are those of functionals that match molecular beams, one of them RPBE), the mean absolute error was 0.41 eV (46% of the mean size) in rev-vdW-DF2, 0.50 (55%) in r²SCAN+rVV10, 0.35 (39%) in optB88-vdW and 0.16 (18%) in RPBE. On average rev-vdW-DF2 put the 7 from the gas 0.56 eV (77%) too low, the 5 splittings on the surface 0.29 eV (31%) too low and the 3 recombinations 0.28 eV (22%) too high. In rev-vdW-DF2, 29 differences between them of over 0.2 eV (0.87 on average) were 58% off, and 86% had the right sign. So rev-vdW-DF2 missed our pass mark (0.2 eV and 25%, with differences under 50% off and 85% right in sign). RPBE met it. Trends between faces are barely tested. No measured case had a halogen, a precursor or a large ligand, or was on Mo or a silicide.", "A random 162 steps were searched again on PET-MAD alone, about three times as hard and from another seed. In rev-vdW-DF2 its top was over 0.1 eV lower (about 14% of a typical barrier) in 24, and that much higher in 11. Only 10 of the lower ones were converged saddles that lead to the products, and those were at most 0.5 eV lower.", "As a test of the program alone, VASP made r²SCAN+rVV10 single points on the same structures for 1099 steps of smaller fragments without spin. Its barriers differed from our DFT code's by a mean 0.004 eV (0.6% of their mean size), and by at most 0.03."], "outcome": "The top is a saddle that was converged on DFT's forces, with a negative curvature along its mode. DFT relaxations from its two sides gave the structures before and after it. Those could stop at 0.05 eV/Å, so either may be a shelf and no true minimum.", "top_above_the_reactants_eV": {"rev-vdW-DF2": 0.2, "r²SCAN+rVV10": 0.22, "optB88-vdW": 0.17, "RPBE": 0.15, "range": "0.07 eV, 38% of their mean size (0.05 eV without RPBE)"}, "top_above_the_free_molecule_eV": {"rev-vdW-DF2": -2.72, "r²SCAN+rVV10": -3.05, "optB88-vdW": -2.52, "RPBE": -1.54, "range": "1.51 eV, 61% of their mean size (0.53 eV without RPBE)", "signs": "agree"}, "reaction_energy_eV": {"rev-vdW-DF2": -0.51, "r²SCAN+rVV10": -0.57, "optB88-vdW": -0.47, "RPBE": -0.48, "range": "0.10 eV, 20% of their mean size (0.10 eV without RPBE)", "signs": "agree"}, "rates": {"about": "By transition-state theory, at kT/h over the highest in free energy of the top and the two sides, with no tunnelling, diffusion or count of equivalent paths. Where two fragments meet, a constant is per site, and is to be multiplied by both coverages. The adsorbate's atoms vibrate harmonically on a rigid slab, with imaginary modes and those under 50 cm⁻¹ raised to that, which understates the entropy of what is loosely bound.", "°C": [200, 300, 400], "forward": {"rev-vdW-DF2_zero_point_change_to_the_top_eV": -0.06, "rev-vdW-DF2_prefactor_over_the_top_at_300_°C_per_s": "9.2e+12", "log10_rate_constant_per_s": {"rev-vdW-DF2": [11.3, 11.7, 11.9], "r²SCAN+rVV10": [11.1, 11.5, 11.8], "optB88-vdW": [11.7, 12.0, 12.1], "RPBE": [11.9, 12.2, 12.3], "range": [0.8, 0.7, 0.5], "range_without_RPBE": [0.6, 0.5, 0.3]}}, "backward": {"rev-vdW-DF2_zero_point_change_to_the_top_eV": 0.04, "rev-vdW-DF2_prefactor_over_the_top_at_300_°C_per_s": "1.1e+13", "log10_rate_constant_per_s": {"rev-vdW-DF2": [5.0, 6.4, 7.4], "r²SCAN+rVV10": [4.1, 5.7, 6.8], "optB88-vdW": [5.7, 7.1, 8.0], "RPBE": [6.0, 7.2, 8.1], "range": [1.9, 1.5, 1.3], "range_without_RPBE": [1.6, 1.4, 1.2]}}, "from_the_gas": {"about": "Of an ideal gas that is trapped at every collision, and then either leaves or takes this step, on 15 sites a nm².", "collisions_per_site_and_s_at_10_Pa": [13000.0, 12000.0, 11000.0], "log10_chance_per_collision": {"rev-vdW-DF2": [0.0, 0.0, 0.0], "r²SCAN+rVV10": [0.0, 0.0, 0.0], "optB88-vdW": [0.0, 0.0, 0.0], "RPBE": [0.0, 0.0, 0.0], "range": [0.0, 0.0, 0.0], "range_without_RPBE": [0.0, 0.0, 0.0]}}}, "in_rev-vdW-DF2": {"apart": {"CH2CCH2*": "C to 2 Ru (×3); H to 1 Ru", "CH2CCH*": "C to 2 Ru (×3)", "H*": "H to 3 Ru"}, "along_the_path": {"before": {"eV_against_the_top_on_the_structures_mesh": -0.12, "parting_C5–H6_Å": 1.19, "bonded": "C to 1 Ru; C to 2 Ru (×2); H to 1 Ru"}, "top": {"eV_against_the_top_on_the_structures_mesh": 0.0, "parting_C5–H6_Å": 1.55, "bonded": "C to 1 Ru; C to 2 Ru (×2); H to 1 Ru"}, "after": {"eV_against_the_top_on_the_structures_mesh": -0.61, "parting_C5–H6_Å": 2.81, "bonded": "C to 1 Ru; C to 2 Ru (×2); H to 3 Ru"}}, "at_the_top": {"bonds_to_the_slab_Å": {"C1–Ru(s)": [2.24], "C4–Ru(s)": [2.06, 2.14], "C5–Ru(s)": [2.08, 2.18], "H6–Ru(s)": [1.68]}, "own_bonds_Å": {"C1–H2": 1.09, "C1–H3": 1.1, "C1–C4": 1.42, "C4–C5": 1.45, "C5–H7": 1.1}, "bader_charge_e": -0.61, "bader_charges_e": {"C1": -0.13, "H2": 0.04, "H3": 0.03, "C4": -0.27, "C5": -0.28, "H6": -0.05, "H7": 0.06}, "work_function_eV": {"clean": 5.2, "with_it": 4.74}, "d_band_centre_of_the_bonded_atoms_when_clean_eV": -1.38, "largest_move_of_a_slab_atom_Å": 0.1, "wavenumbers_cm-1": "777i 162 206 296 347 413 450 555 616 689 870 882 912 1056 1081 1295 1415 1788 2936 2978 3083", "structure_Å": "C1 0.00 0.00 2.00; H2 -0.23 1.04 2.25; H3 0.78 -0.46 2.61; C4 -0.98 -0.83 1.40; C5 -1.06 -2.28 1.45; H6 0.37 -2.88 1.46; H7 -1.24 -2.75 2.43; Ru(s) 0.24 -0.16 -0.22; Ru(s) -2.45 -0.19 0.10; Ru(s) 0.22 -2.90 -0.21; Ru(s) -2.47 -2.96 0.07"}}, "notes": ["No barrier was sought between the gas and its adsorbed state."], "run_times": ["a search for a fragment's poses with the learned potential PET-MAD (63 atoms): 382 s on 16 vCPUs (AMD EPYC).", "a search for a step's saddles with the learned potential PET-MAD (63 atoms): 246 s on 16 vCPUs (AMD EPYC).", "rev-vdW-DF2 search for a saddle and its ends in our DFT code, with the learned potential PET-MAD choosing the steps (63 atoms): 704 s on 16 vCPUs (Intel Xeon).", "rev-vdW-DF2 relaxation of a slab in our DFT code (56 atoms): 27 s on 16 vCPUs (AMD EPYC).", "rev-vdW-DF2 single point on a slab in our DFT code, with a search for lower electronic states, 3 runs (56 to 63 atoms): 19 to 282 s each on 16 vCPUs (AMD EPYC, Intel Xeon).", "r²SCAN+rVV10 single point on a slab in our DFT code, with a search for lower electronic states, 2 runs (56 to 63 atoms): 134 to 509 s each on 16 vCPUs (AMD EPYC, Intel Xeon).", "optB88-vdW single point on a slab in our DFT code, with a search for lower electronic states, 2 runs (56 to 63 atoms): 45 to 77 s each on 16 vCPUs (AMD EPYC, Intel Xeon).", "RPBE single point on a slab in our DFT code, with a search for lower electronic states, 2 runs (56 to 63 atoms): 65 to 67 s each on 16 vCPUs (Intel Xeon).", "searches for saddles and their ends with a learned potential, and not DFT (63 atoms): 19 s on one shared H100.", "rev-vdW-DF2 force constants of an adsorbate by finite differences in our DFT code, 2 runs (63 atoms): 165 to 561 s each on 16 vCPUs (AMD EPYC, Intel Xeon)."]}